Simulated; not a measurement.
{"formula": "HfSnF6", "space_group": "Fm-3m", "property": "electronic permittivity and Born charges", "method": {"name": "HSE06 perturbation theory, with the ions held, on the structure from r²SCAN", "program": "dft", "known_error": "In our tests of HSE06 on 19 crystals without moments, the electronic permittivity was typically 2% from the measured one, and at worst 35% too low."}, "notes": ["The indices and the reflectance, at normal incidence, hold well below the gap and above the vibrations, and the polarisability is by Clausius and Mossotti's relation.", "Tensors have x along a and y in the plane of a and b, and a Born tensor is that of the atom at its site's listed position, with a row for each direction of the field.", "The structure's stability wasn't tested in HSE06.", "The values leave out spin–orbit coupling.", "The remaining notes are on the crystal's structure and ground state.", "The gap of a halide in r²SCAN is typically 25 to 35% too narrow, by our tests.", "With spin–orbit coupling a gap in r²SCAN is usually too narrow, so it needn't be nearer the real one than the gap without."], "caution": "The crystal's structure or ground state is in some doubt; see the notes after the results.", "structure": {"cell": {"a": 8.804}, "sites": [["Hf", "4a", 0, 0, 0], ["Sn", "4b", 0.5, 0.5, 0.5], ["F", "24e", 0.2277, 0, 0]], "relaxed_in": "r²SCAN", "starting_structure": "a calculated one, made by putting other elements into a structure from the Materials Project or the Crystallography Open Database and relaxing it with the learned potential PET-OMat"}, "values": {"electronic_permittivity": 2.18, "refractive_index": 1.47, "principal_refractive_indices": [1.475, 1.475, 1.475], "birefringence": 0.0, "reflectance_below_the_gap": 0.037, "electronic_polarisability_Å3_per_formula_unit": 11.5, "electronic_permittivity_tensor": [[2.18, 0, 0], [0, 2.18, 0], [0, 0, 2.18]], "born_charges_e": [{"site": "Hf", "mean": 5.08}, {"site": "Sn", "mean": 3.3}, {"site": "F", "mean": -1.4, "tensor": [[-3.13, 0, 0], [0, -0.53, 0], [0, 0, -0.53]]}]}, "ground_state": {"method": "r²SCAN", "program": "dft", "energy_above_hull_meV_per_atom": 75, "magnetic_order": "none"}, "notes_on_the_results": {"notes": ["The remaining notes are on the crystal's structure and ground state.", "The crystal lies 75 meV per atom above another structure of this formula, one built by analogy with a form of ZrSnF₆, in space group P2/c."]}, "run_times": {"this_property": ["HSE06 single point (8 atoms, 16 k-points): 7 s on 16 vCPUs (AMD EPYC).", "HSE06 DFPT permittivity and Born charges with their ground state (8 atoms, 16 k-points, 144-point k-mesh for the field's response in a reduced basis, 384-point k-mesh for the sum of the electric susceptibility, 2×2×2 k-mesh for the exact exchange in that response): 5.1 min on 16 vCPUs (Intel Xeon).", "Together these used 83 vCPU-minutes."]}}